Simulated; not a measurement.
{"formula": "MoO3", "space_group": "Pna2_1", "property": "point defect", "of": {"defect": "C on O's site", "site": ["O", "4a", 0.1987, 0.2867, 0.4594]}, "method": {"name": "r²SCAN supercell at one k-point, searched from several starting structures in PBEsol, corrected for its size, and set against HSE06's band edges", "program": "VASP 6.6.1, with our DFT code for the band edges and the permittivity, and pydefect 0.10.1 for the correction", "known_error": "Twenty-four acceptors' levels were 0.26 eV from measured ones on average, and mostly too deep; formation energies were 0.5 eV off for Schottky and Frenkel pairs, nearly all in halides, and a like calculation of neutral oxygen vacancies was 0.8 eV off."}, "notes": ["The remaining notes are on the crystal's structure and ground state.", "The gap in r²SCAN is typically 20 to 30% too narrow, by our tests."], "caution": "Some of these results are doubtful; see the notes after them.", "structure": {"cell": {"a": 5.587, "b": 5.423, "c": 7.163}, "sites": [["Mo", "4a", 0.0834, 0.006, 0], ["O", "4a", 0.0083, 0.9309, 0.2479], ["O", "4a", 0.1987, 0.2867, 0.4594], ["O", "4a", 0.2488, 0.271, 0.0362]], "relaxed_in": "r²SCAN", "starting_structure": "a calculated one from the Materials Project"}, "values": {"stable_charges": null, "transition_levels": null, "formation_energy_with_fermi_level_at_valence_band_top_eV": null, "formation_energy_with_fermi_level_in_mid_gap_eV": null}, "ground_state": {"method": "r²SCAN", "program": "our DFT code", "energy_above_hull_meV_per_atom": 0, "magnetic_order": "none"}, "notes_on_the_results": {"notes": ["Charges from +4 to −2 were calculated, in a supercell of 64 atoms whose images lie 10.6 Å apart. There, at one mean-value k-point, away from Γ, VASP relaxed 27 defect structures with PBEsol, and then, with r²SCAN, the best at each charge that the defect held. A relaxation stops, often at its first step in the second functional, once it is predicted to gain under 4 meV more in the first or 8 meV in the second, and that gain is counted. One that runs out of steps may have up to 50 meV left. The size correction (after Kumagai and Oba) uses a static permittivity of 10 to 125 by axis. Of three sites it is on the one that is lowest at a charge of −2, by 0.00 and 0.18 eV in PBEsol. Its other charges were started only there, and on another site its levels may differ.", "The band edges are HSE06's, by our DFT code, 3.1 eV apart. Aligned by the mean electrostatic potential, HSE06's valence-band top lies 0.65 eV below r²SCAN's, and its conduction-band bottom 0.24 eV above r²SCAN's, whose gap is 2.19 eV with the supercell's settings. Unless it is said below, a deep level stays put while those edges move, so its depth changes by that edge's shift.", "The defect's levels aren't settled, since at a charge of +3 and +2 the whole cell rearranged. Started from the same rearrangement, the perfect supercell gains nothing that matters in PBEsol, so the rearrangement is the defect's own, and reaches too far for this cell.", "The study goes on without counting those runs of the defect, so none of the numbers below is settled. As the Fermi level rises through the gap, the defect's charge goes from +4 to +3, then +2, then +1, then 0. (+4/+3) lies 2.30 eV above the valence-band top and 0.78 eV below the conduction-band bottom: its electron traps itself on a single Mo (one with 5 O neighbours). That comes from the closed shell's own orbital, counted from the band edge, which avoids the self-interaction that spreads such a carrier. This level moves with that edge, so HSE06's shift is no part of its depth. In our tests an electron that spreads this far over its neighbours came out up to 1 eV deeper than in HSE06, where that charge often wasn't stable. (+3/+2) isn't settled: at a charge of +2, a state that holds its electron may be missing. (+2/+1) isn't settled: at a charge of +2, a state that holds its electron may be missing. (+1/0) isn't settled: at a charge of +1, a further electron may well be held like the one before it, but this method can't show by how much. It isn't known whether the defect can turn negative.", "At a charge of +4, it has 2 O at 1.25 to 1.28 Å, where O had 1 Mo at 1.73 Å (of which 1 Mo is now 2.15 Å away), and lies 1.8 Å off the site, and 2 O atoms have moved 0.8 to 0.9 Å towards the defect's site. At a charge of +3 the defect has the trapped electron. 52% of its orbital is on one Mo, with 6% on another Mo nearby. The first Mo's 5 bonds to O, of 1.69 to 2.36 Å, change by between −0.04 and +0.07 Å.", "Formation energy, not settled: 0.38 eV with the Fermi level in mid-gap (−5.77 eV at the valence-band top and 5.54 eV or less at the conduction-band bottom), under the conditions of growth that favour the defect most, with chemical potentials, counted from the elements at 0 K, of −1.64 eV for C and −1.23 eV for O, in equilibrium with solid Mo₉O₂₆ from the Materials Project and solid CO₂ from the Materials Project. Where the energy is below zero, the defect would form until it had moved the Fermi level.", "At a charge of +3 the defect can capture a hole from the valence-band top, which frees 2.30 eV. Its luminescence isn't settled, since its levels aren't, so these numbers are only for information. The atoms then move, by 3.5 amu^½ Å in mass-weighted distance, and give 0.73 eV to phonons, so the emission peaks at 1.57 eV. Of that relaxation, 0.47 eV is the correction for the cell's size, mostly for the ions' polarisation beyond it. The motion and its forces are only those within the cell. By the forces that set off that motion, the phonons' mean energy is 110 meV, and so the Huang–Rhys factor is 6.6. That makes the band 0.67 eV wide at half its height in the cold, and 0.68 eV at 300 K. The two states' parabolas cross 0.84 eV up, which is the classical barrier to capture without light. Any error in HSE06's gap passes into these energies.", "At a charge of +3 and +2 at least one starting structure didn't settle, or rearranged the whole cell, and is left out.", "These further numbers aren't settled. By r²SCAN's own states, at +4, +3, +2, +1, 0, −1 and −2, without the trapped one, the metastable (+2/+1) lies 0.25 eV below the conduction-band bottom, the metastable (+1/0) lies 0.16 eV below the conduction-band bottom and (+3/+2) lies 1.00 eV inside the conduction band.", "No charge more positive than +4 was calculated, though it may reach one, so a level may be missing, and the formation energy too high. Only the nearest neighbours are listed, so longer bonds may be left out.", "The remaining notes are on the crystal's structure and ground state.", "The crystal's relaxation began in space group Pc with 16 atoms in the primitive cell, and ended within 0.03 Å of the higher symmetry of space group Pna2_1."]}, "run_times": {"this_property": ["Our DFT code, r²SCAN single point (16 atoms, 48 k-points): 7 s on 4 vCPUs (AMD EPYC).", "Our DFT code, HSE06 single point with band energies (16 atoms, 54 k-points, bands at 3 k-points): 83 s on 16 vCPUs (AMD EPYC).", "Our DFT code, r²SCAN single point with band energies (16 atoms, 96 k-points, bands at 4 k-points): 16 s on 4 vCPUs (AMD EPYC).", "Our DFT code, r²SCAN DFPT Γ-point phonons, permittivity and Born charges with their ground state (16 atoms, 72 k-points, further k-points of its own for the field's response): 53 s on 16 vCPUs (AMD EPYC).", "Our DFT code, r²SCAN DFPT Γ-point phonons with their ground state (16 atoms, 280 k-points): 2.0 min on 16 vCPUs (AMD EPYC).", "pydefect, finite-size charge corrections, 31 runs: 2 to 7 s each on 4 vCPUs, summing to 89 s.", "Its runs, timed or not, include those on the perfect crystal, and any on an element, but not those behind its hull of competing phases."]}}